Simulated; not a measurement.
{"formula": "EuSe2", "space_group": "I4/mcm", "property": "relaxed structure and ground state", "method": {"name": "vdW-DF-cx", "program": "VASP 6.6.1", "in_general": "The crystal is relaxed with density functional theory in VASP, a plane-wave PAW code, using vdW-DF-cx, a nonlocal van der Waals functional, with spin. DFT starts from a learned potential's guess (PET-MAD or PET-OMat) where that lies near the starting structure, and from the starting structure too where the guess goes far. A few collinear magnetic orders are tried wherever a moment survives, and the relaxation keeps the starting symmetry unless such an order lowers it. All this is at 0 K, for perfectly ordered crystals, without zero-point energy, spin–orbit coupling or a Hubbard U. VASP gives the energies, forces and stresses, and our own optimiser moves the atoms and the cell, with the stress corrected for the finite cutoff.", "caveats": ["The ground state's runs didn't search the filling of the open d or f shell, so a state of lower energy, perhaps with a gap, may have been missed."]}, "caution": "Some of these results are doubtful; see the notes after them.", "values": {"volume_Å3_per_atom": 24.72, "density_g_per_cm3": 6.94, "formation_energy_eV_per_atom": -1.441, "band_gap_eV": 0.0, "magnetic_order": "antiferromagnetic", "net_spin_moment_μB_per_formula_unit": 0.0, "largest_atomic_spin_moment_μB": 6.67}, "structure": {"cell": {"a": 6.283, "c": 7.514}, "sites": [["Eu", "4a", 0, 0, 0.25], ["Se", "8h", 0.1411, 0.6411, 0]], "relaxed_in": "vdW-DF-cx", "starting_structure": "a calculated one from the Alexandria database", "before_relaxation": {"space_group": "I4/mcm", "cell": {"a": 6.371, "c": 7.768}, "sites": [["Eu", "4a", 0, 0, 0.25], ["Se", "8h", 0.1379, 0.6379, 0]]}}, "notes_on_the_results": {"notes": ["Relaxed EuSe₂: space group I4/mcm, 6 atoms in the primitive cell, 24.72 Å³ per atom, 6.94 g/cm³", "Neighbours: Eu has 8 Se at 3.07 Å and 2 Eu at 3.76 Å [EuSe₈ square antiprism]. Se has 1 Se at 2.51 Å and 4 Eu at 3.07 Å.", "Formation energy: −1.441 eV per atom, from bcc Eu (space group Im-3m, antiferromagnetic in vdW-DF-cx) and trigonal Se (space group P3_121).", "Magnetism: undecided, since the lowest states are too close to rank with confidence. One has a net moment of 6.9 μB per formula unit, and the results here are for another, which is antiferromagnetic, with no net moment. Spins are parallel out to 3.76 Å, and opposed in half of the Eu–Eu pairs at 4.44 Å and in half at 5.82 Å. The spins form alternating (110) layers, 4.4 Å apart. The pairs that Se bridges at over 140° are Eu–Se–Eu at 5.82 Å (143°), half opposed. The moments within atomic spheres, whose radii are about 0.4 of each atom's shortest bond and so grow with it, are Eu ±6.67; Se ±0.05 and 0.00 μB.", "This is the lowest state found from seven collinear starts. On the structure relaxed from parallel spins, rougher runs with fewer k-points give the states these energies in meV per Eu, by the share of Eu–Eu pairs that are opposed: this order (none at 3.76 Å, half at 4.44 Å and half at 5.82 Å), −3.1; parallel, 0; none at 3.76 Å, all at 4.44 Å and all at 5.82 Å, +0.2; all at 3.76 Å, half at 4.44 Å and half at 5.82 Å, +0.7. With the full k-points, and relaxed only where that promised a gain, this state lies 3.1 meV per Eu below parallel spins. Relaxing this order promised next to no gain, so its structure is the one to which the parallel start relaxed. The list leaves out further states, from +2.0 up.", "Band gap (vdW-DF-cx): none, as the valence and conduction bands overlap, by at least 0.14 eV. The density of states at the Fermi level, averaged over about 0.1 eV, is 0.40 per eV per atom. But vdW-DF-cx puts europium's filled 4f states too high, which often closes a gap. The electrons here nearly fill whole bands, so the real crystal may well be a semiconductor."], "on_the_method": {"caveats": ["The density of states at the Fermi level, averaged over about 0.1 eV, is 0.40 per eV per atom. But vdW-DF-cx puts europium's filled 4f states too high, which often closes a gap."]}}, "run_times": {"this_calculation": ["The learned potential PET-OMat, first guess at the structure, which DFT may not use (6 atoms): 10 s on 4 vCPUs (AMD EPYC).", "VASP, vdW-DF-cx single point, 12 runs (spin-polarised): from 23 s (6 atoms, 3×3×3 k-mesh, light settings) to 6.8 min (12 atoms, 192 k-points) on 16 vCPUs, summing to 30 min.", "The learned potential PET-OMat, finite-difference Hessian to precondition DFT's relaxation (6 atoms): 12 s on 4 vCPUs (AMD EPYC).", "VASP, vdW-DF-cx relaxation (6 atoms, 5×5×5 k-mesh, spin-polarised, 9 steps): 7.2 min on 16 vCPUs (AMD EPYC).", "VASP, vdW-DF-cx single point with band energies (12 atoms, 192 k-points, bands at 91 k-points, spin-polarised): 12 min on 16 vCPUs (AMD EPYC).", "Together these used 13 vCPU-hours."]}}